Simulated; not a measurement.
{"formula": "Y6PtAg5", "space_group": "Cmmm", "property": "orbital make-up of the electronic states", "method": {"name": "r²SCAN, with Löwdin's projections of the states", "program": "our DFT code", "known_error": "In our tests on 61 crystals, our DFT code and VASP agreed within 0.05 eV on a centre and 1 point on a share nine times in ten, but another choice of orbitals often changes a share by 10 to 60% of itself, and typically moves a centre by 0.1 eV, or by 0.3 for an early metal's d and 0.7 for a metal's p."}, "notes": ["Our DFT code projects the states on free atoms' orbitals, made orthogonal by Löwdin's method, and our own script averages over energy, so counts and shares are approximate.", "A shell's centre is the mean energy of the middle 80% of its filled states, over all its element's atoms, and its marks are the means around their 10% and 90% points. Its count includes its share of the bonds, so a formally empty shell has one too.", "Energies are from the Fermi level, and states are counted down to −12 eV, or −17 for Y 4d. A shell may have gaps between its marks, so its centre is a mean and needn't be a level. Weight in a distant band can pull a mark far out, and the centre too.", "Densities of states are of both spins, and are converged to about 5%, except beside narrow peaks and in dips. Those at the Fermi level are averaged over about 0.1 eV, so beside a steep edge they take in its tail.", "The rest of the states lies in shells that aren't named, such as most elements' outer s, or in no orbital, as between the atoms. Most metals' empty p shells aren't projected on, so their neighbours' counts and shares take in part of that weight.", "The d shell of Y is wide enough to take in part of the neighbours' states, so its weight in the filled states and at the Fermi level can be too high.", "These states are calculated without spin–orbit coupling, which would split Pt 5d."], "values": {"filled_shells": {"Y 4d": {"electrons_per_atom": 2.1, "centre_eV": -2.07, "lower_mark_eV": -5.3, "upper_mark_eV": -0.3}, "Pt 5d": {"electrons_per_atom": 9.0, "centre_eV": -3.5, "lower_mark_eV": -4.0, "upper_mark_eV": -2.6}, "Ag 4d": {"electrons_per_atom": 9.7, "centre_eV": -5.26, "lower_mark_eV": -5.6, "upper_mark_eV": -4.7}}, "states_at_the_fermi_level_per_eV_per_atom": 0.57, "mean_states_per_eV_per_atom_in_ranges_from_the_fermi_level": {"−1.5 to 0 eV": 0.55, "−0.3 to 0 eV": 0.62, "0 to 0.3 eV": 0.61, "0 to 1.5 eV": 0.8}, "shares_at_the_fermi_level_percent": {"Y 4d": 66, "Ag 4d": 4, "Pt 5d": 2, "the rest": 27}, "states_at_the_fermi_level_per_eV_per_atom_of_its_element": {"Y 4d": 0.75, "Pt 5d": 0.16, "Ag 4d": 0.059}}, "structure": {"cell": {"a": 5.073, "b": 15.251, "c": 7.223}, "sites": [["Y", "4k", 0, 0, 0.2393], ["Y", "8n", 0, 0.3387, 0.246], ["Pt", "2b", 0.5, 0, 0], ["Ag", "2c", 0.5, 0, 0.5], ["Ag", "4i", 0, 0.1753, 0], ["Ag", "4j", 0, 0.1664, 0.5]], "relaxed_in": "r²SCAN", "starting_structure": "a calculated one from the Alexandria database"}, "ground_state": {"method": "r²SCAN", "program": "our DFT code", "energy_above_hull_meV_per_atom": 5, "magnetic_order": "none"}, "notes_on_the_results": {"notes": ["Within 1.5 eV of the Fermi level the density of states, per eV and atom and averaged over about 0.1 eV, is highest (1.38) at +0.70 eV. It stays above half of that from +0.43 to +1.13 eV. Within 1.5 eV of the Fermi level it is lowest (0.20) at the lower end of that range."]}, "run_times": {"this_property": ["Our DFT code, r²SCAN single point with density of states (12 atoms, 320 k-points, 1,764-point k-mesh for the density of states): 58 s on 16 vCPUs (Intel Xeon)."]}}